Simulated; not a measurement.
{"formula": "YCrB4", "space_group": "Pbam", "property": "core-level shift in X-ray photoemission", "of": {"line": "Cr 2p", "reference": "chromium, in space group 229"}, "method": {"name": "r²SCAN without spin–orbit coupling, with a core electron lifted to the Fermi level on one atom in a supercell of 96 atoms, and the valence electrons relaxed (ΔSCF). Our own script subtracts the reference crystal's result", "program": "VASP 6.6.1", "known_error": "Our only tests on magnets were ten lines of Fe, Co, Ni, NiO, Co₃Sn₂S₂, CuBi₂O₄ and VN (to which r²SCAN gives moments), of which divalent Cu's lay 1.5 eV below the measured one, and the others from 0.7 below to 0.4 above, while in ionic oxides without moments most lines were about 1 eV too high."}, "notes": ["A positive shift is a higher binding energy than the reference's. The initial-state part is from the level's depth in the ground state, and the screening part is positive where the hole is screened less well than in the reference. Satellites, vibrations and surfaces are left out.", "The level's depth is from the crystal's own cell, and the screening part from two runs of the supercell with the same settings, with the hole and without. There the hole's atom is a species of its own, and the others may have softer PAW files.", "The reference was calculated at its measured structure.", "The remaining notes are on the crystal's structure and ground state.", "r²SCAN can give a metal moments that are too large, or that the real one lacks, and can choose the wrong order."], "structure": {"cell": {"a": 5.942, "b": 11.49, "c": 3.458}, "sites": [["Y", "4g", 0.1238, 0.1513, 0], ["Cr", "4g", 0.1262, 0.4173, 0], ["B", "4h", 0.0251, 0.691, 0.5], ["B", "4h", 0.113, 0.5465, 0.5], ["B", "4h", 0.1378, 0.9678, 0.5], ["B", "4h", 0.2179, 0.8155, 0.5]], "relaxed_in": "r²SCAN", "starting_structure": "a measured one from the Crystallography Open Database"}, "values": {"binding_energy_from_the_fermi_level_eV": 574.23, "binding_energy_shift_eV": -0.03, "initial_state_part_eV": -0.28, "screening_part_eV": 0.25, "counted_from": "the Fermi level", "reference_counted_from": "the Fermi level"}, "ground_state": {"method": "r²SCAN", "program": "our DFT code", "energy_above_hull_meV_per_atom": 0, "magnetic_order": "antiferromagnetic"}, "notes_on_the_results": {"notes": ["The spins were started in the crystal's antiferromagnetic order. The reference, chromium, is calculated with no moments allowed, so any shift includes what the moments themselves do. The calculated moment on Cr, if it is real, would split the line into a multiplet. That is left out, since the level is averaged over both spins, so a spectrum's tallest peak may lie elsewhere. The hole changes its atom's valence moment from 1.7 to 2.3 μB. A real line then has satellites, and this is the energy of its best screened part."]}, "run_times": {"this_property": ["VASP, r²SCAN ground state with its core levels, 2 runs: 15 s (1 atom, 26×26×26 k-mesh) and 12 min (24 atoms, 360 k-points, spin-polarised) on 16 vCPUs.", "VASP, r²SCAN ΔSCF core-level binding energy from a ground state and a core-hole run, 2 runs: 8.5 min (32 atoms, 4×4×4 k-mesh) and 3.4 h (96 atoms, 32 k-points, spin-polarised) on 16 vCPUs (AMD EPYC).", "Together these used 60 vCPU-hours.", "Its runs, timed or not, include those on its reference."]}}